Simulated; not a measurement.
{"property": "adsorption energy", "adsorbate": "MoCl5", "adsorbate_name": "molybdenum pentachloride", "adsorbate_formula": "Cl5Mo", "surface": "bare bixbyite In₂O₃(111)", "series": ["Adsorption of compounds of Mo on bare bixbyite In₂O₃(111), changing the ligands", "Adsorption of the compounds MCl5 on bare bixbyite In₂O₃(111), changing the central atom M", "Adsorption of MoCl5 on bare oxides, changing the oxide", "Adsorption of MoCl5 on bixbyite In₂O₃(111), changing how the surface is ended"], "definition": "The energy of the slab with one adsorbate, less those of the relaxed clean slab and the free adsorbate, so that a negative one means binding. It has no zero-point, thermal or spin–orbit term.", "method": "Plane-wave PAW DFT, with a dipole correction and Gaussian smearing of 0.01 eV, extrapolated to none. r²SCAN+rVV10 relaxed the slabs at a cutoff of 570 eV with the Γ point. rev-vdW-DF2, RPBE-D3, HSE06-D3 and ωB97M-V are self-consistent single points on those structures, at 510 eV (570 for ωB97M-V). D3 is the dftd3 library's, with zero damping for RPBE and Becke–Johnson damping for HSE06. The free adsorbate is in a box, at Γ. The DFT code's cutoffs are the middle of a smooth edge, and its single points have its search for lower electronic states. Its runs with the adsorbate are spin-polarised, with the total moment held.", "slab": "The slab was cut from the bulk crystal, with 3 trilayers, of which the lowest is held. Its back is bare and relaxed. Its cell has 72 O and 48 In, and one adsorbate on one side, which is 0.56 per nm².", "search": "The learned potential PET-MAD with D3 and another learned potential proposed poses from 208 starts and 48 further moves. DFT took a few steps in 13 trials, and went on to relax 5. The search was for the whole molecule, and didn't look for its reactions, whose products may lie much lower. Starts were put in contact, so a barrier may lie between the gas and a structure here.", "known_errors": "Against 25 measured energies of small molecules on bare MgO, TiO₂ and ZnO, r²SCAN+rVV10 passed our check. It missed them by 0.12 eV on average (20% of their mean), always binding too strongly, and changes between like cases by 0.08 eV (23%). The other methods' errors in the energies were 9% in rev-vdW-DF2, 17% in RPBE-D3, 24% in HSE06-D3 and 19% in ωB97M-V. None of those adsorbates had Cl or Mo, so this case counts as unchecked. In 76 adsorptions of molecules on silicon and, less often, its oxide and nitride, mostly weak ones, the mean differences from our values corrected to CCSD(T) were 8% (0.05 eV) for r²SCAN+rVV10, 10% for rev-vdW-DF2, 12% for ωB97M-V, 15% for RPBE-D3 and 17% for HSE06-D3. In 70 random cases, two searches that were at least as thorough as this one differed by over 0.05 eV in five (by up to 1.2 eV, or about 50%), and in a sixth only one of them found a minimum with the molecule whole. So a lower structure is missed in a few per cent or more. In 25 cases, 1.3 to 2 times the area moved the energy by 0.02 eV on average (1%), and 0.19 at most. In 27 cases on nine crystalline faces, a slab half as thick again moved it by 0.01 eV on average (1%) and 0.08 at most, but on rutile TiO₂(110) the thickness moved it by up to 0.3 eV (12%).", "doubts": ["Some of these results are doubtful; see the notes after them."], "adsorption_energy_eV": {"r²SCAN+rVV10": -3.13, "rev-vdW-DF2": -2.51, "RPBE-D3": -2.54, "HSE06-D3": -3.43, "ωB97M-V": -3.39}, "agreement": "The 5 functionals agree on the sign. They span 0.92 eV, or 29% of r²SCAN+rVV10's value.", "lower_product_from_another_start": {"about": "So in r²SCAN+rVV10 the whole adsorbate is at best metastable. The barrier to this wasn't calculated and may be high, and other products may lie lower.", "binding": "It is split into Cl3MoO (with O from the slab, bonded to the surface's In and O) and 2 × Cl (bonded to the surface's In). Within the adsorbate 2 Mo–Cl bonds opened. Within the slab 3 In–O bonds opened.", "energy_from_the_same_zero_eV": {"r²SCAN+rVV10": -5.82, "rev-vdW-DF2": -5.1, "RPBE-D3": -5.23, "HSE06-D3": -6.26, "ωB97M-V": -6.38}}, "in_r²SCAN+rVV10": {"geometry": {"about": "A bond here is a distance within 0.4 Å of the sum of two covalent radii, or 0.3 Å with H.", "binding": "Its Mo is bonded to 1 O of the surface; 2 of its Cl are each bonded to 1 In of the surface. Within the slab 1 In–O bond opened.", "bonds_to_the_surface": {"adsorbate Mo (which had bonds to 5 Cl) to surface O (which had bonds to 3 In)": {"ang": [1.8], "bond_index_ICOBI": [1.26]}, "adsorbate Cl (which had bonds to 1 Mo) to surface In (which had bonds to 5 O)": {"ang": [2.56, 2.58], "bond_index_ICOBI": [0.5, 0.46]}}, "height_of_its_lowest_Cl_over_the_outermost_O_ang": 0.96, "its_most_changed_bonds_free_and_adsorbed_ang": {"Mo–Cl": [[2.307, 2.742], [2.235, 2.531], [2.222, 2.297], [2.306, 2.258]]}, "largest_move_in_the_slab_but_for_H_ang": {"O": 0.6}, "shortest_distance_to_its_periodic_images_ang": 10.0}, "parts_of_the_energy_eV": {"straining_the_slab": 2.51, "straining_the_adsorbate": 2.29, "joining_the_two_in_those_shapes": -7.93}, "rVV10's_term_within_the_whole_eV": -0.59, "bader_charges_e": {"net_on_the_adsorbate's_atoms": -0.38, "at_its_closest_bonds_before_and_after": {"adsorbate Mo (which had bonds to 5 Cl)": [2.08, 2.22], "surface O (which had bonds to 3 In)": [-1.24, -1.07], "adsorbate Cl (which had bonds to 1 Mo)": [-0.39, -0.57], "surface In (which had bonds to 5 O)": [1.89, 1.9]}}, "dipole_of_the_free_adsorbate_debye": 0.6, "shift_of_the_vacuum_level_on_adsorption_eV": 0.67, "moments_muB": {"free_adsorbate": 1.0, "clean_slab": 0.0, "slab_with_the_adsorbate": 1.0, "of_which_on_the_adsorbate_by_hirshfeld": 1.03}, "vibrations": {"about": "Harmonic and unscaled. The slab is fixed but for atoms bonded to the adsorbate (unless 6.5 or more times as heavy as their partner), so some modes are partly the slab's. The zero-point change is with all of it fixed. The adsorbed list has only modes with over 12% of their kinetic energy on the adsorbate, so it may lack the Mo–O stretching against the surface, in which mostly the slab's lighter atom moves. Modes against the surface are rough, and those under 100 cm⁻¹ aren't listed.", "free_per_cm": [442, 415, 394, 383, 321, 184, 177, 175, 147, 123], "adsorbed_per_cm": [752, 399, 387, 379, 339, 290, 255, 250, 238, 192, 176, 164, 156, 144, 141, 132, 130, 126, 106], "change_of_zero_point_energy_on_adsorption_eV": 0.03}, "other_relaxed_structures": [{"binding": "Its Mo is bonded to 1 O of the surface; 1 of its Cl is bonded to 2 In of the surface; 1 of its Cl is bonded to 1 In of the surface. Within the slab 2 In–O bonds opened.", "closest_bonds": ["adsorbate Mo (which had bonds to 5 Cl) to surface O (which had bonds to 3 In), 1.71 Å", "adsorbate Cl (which had bonds to 1 Mo) to surface In (which had bonds to 5 O), 2.57 Å"], "energy_from_the_same_zero_eV": -3.13}], "structure": {"about": "In Å, from the slab's nearest atom, with z along the outward normal.", "cell_ang": [[14.324, 0.0, 0.0], [-7.162, 12.405, 0.0], [0.0, 0.0, 29.0]], "adsorbate": ["Mo -0.52 -0.16 1.71", "Cl -0.25 -2.39 2.04", "Cl 1.46 0.41 2.64", "Cl -3.04 -0.54 0.70", "Cl -1.79 0.21 3.59", "Cl -1.19 2.23 1.21"], "nearest_atoms_of_the_slab": ["O 0.00 0.00 0.00", "In -1.65 1.71 -1.25", "In -3.28 -1.78 -1.54", "O -1.73 3.88 -1.11", "O -1.74 -0.21 -2.18", "O -1.52 -2.80 -0.99", "O -5.08 -0.69 -1.85", "O 1.55 -2.68 -0.78", "O 1.83 3.42 -0.38", "O 3.44 0.38 -0.39", "In -0.02 -1.54 -1.63", "In 0.25 4.43 -1.44", "O 0.14 2.26 -2.29", "O -3.59 2.12 -1.97", "In -5.53 1.49 -1.45"]}}, "orbital_levels_from_the_vacuum_eV": {"about": "A thin slab's edges differ from a thick crystal's, and may be those of either face. An empty level within 1.2 eV of the vacuum is left out.", "r²SCAN+rVV10": {"clean_slab_over_the_whole_zone": {"highest_filled": -6.5, "lowest_empty": -5.09}, "free_adsorbate": {"highest_filled": -6.44, "lowest_empty": -5.95}, "with_the_adsorbate_on_the_mesh": {"highest_filled": -6.31, "lowest_empty": -5.71, "shares_of_those_on_the_adsorbate": [0.98, 0.02]}}, "HSE06": {"clean_slab_over_the_whole_zone": {"highest_filled": -7.18, "lowest_empty": -4.79}, "free_adsorbate": {"highest_filled": -7.36, "lowest_empty": -5.7}, "with_the_adsorbate_on_the_mesh": {"highest_filled": -7.18, "lowest_empty": -5.45, "shares_of_those_on_the_adsorbate": [0.97, 0.01]}}}, "notes_on_the_results": {"doubts": ["It counts as whole, but has 1 Mo–Cl bond stretched by over 18%, and so has gone part of the way to a reaction."]}, "runs_below": "They are those on the slab with its adsorbate, and any that ran out of memory. The references' had like inputs, and are left out with their warnings. The first steps were stopped after six on purpose, which the DFT code can call a failure.", "run_times": ["relaxations with a learned potential, and not DFT (126 atoms): 26 s on one shared H100.", "search for poses with the learned potential PET-MAD-S 1.6.0 and D3 (126 atoms): 1,255 s on 16 vCPUs (AMD EPYC).", "run in the DFT code that needed more memory, 6 runs: 154 to 1,454 s each on 8 vCPUs (AMD EPYC, Intel Xeon).", "r²SCAN+rVV10 first steps from several poses in the DFT code, 3 runs (126 atoms): 352 to 1,063 s each on 16 vCPUs (AMD EPYC, Intel Xeon).", "r²SCAN+rVV10 first steps from several poses in the DFT code (126 atoms): 3,196 s on 8 vCPUs (Intel Xeon).", "r²SCAN+rVV10 relaxation, 2 runs (126 atoms): 116 to 159 s each on 16 vCPUs (AMD EPYC).", "r²SCAN+rVV10 relaxation (126 atoms): 235 s on 8 vCPUs (AMD EPYC).", "r²SCAN+rVV10 forces at displaced structures, for vibrations, in the DFT code (126 atoms): 4,072 s on 16 vCPUs (Intel Xeon).", "r²SCAN+rVV10 single point, 3 runs (126 atoms): 188 to 470 s each on 16 vCPUs (AMD EPYC, Intel Xeon).", "rev-vdW-DF2 and RPBE single points, 2 runs (126 atoms): 409 to 1,354 s each on 16 vCPUs (Intel Xeon).", "HSE06 single point, 2 runs (126 atoms): 1,490 to 1,665 s each on 16 vCPUs (Intel Xeon).", "run in the DFT code that needed more memory, 2 runs: 3,519 to 8,068 s each on 16 vCPUs (AMD EPYC, Intel Xeon).", "ωB97M-V single point, 2 runs (126 atoms): 2,447 to 2,694 s each on 32 vCPUs (Intel Xeon)."]}